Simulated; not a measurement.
{"formula": "Mg2Au4Al3", "space_group": "Cmce", "property": "electric field gradients and quadrupole couplings", "method": {"name": "r²SCAN", "program": "dft", "known_error": "These runs use's own PAW data, which differ from the ground state's."}, "notes": ["The gradients are for atoms at rest. Vzz is the tensor's principal value of largest size. A coupling is the size of eQVzz/h, for the isotope's tabulated quadrupole moment Q (Stone, IAEA, INDC(NDS)-0833, 2021). A site's number counts its element's sites in the structure's order.", "Spin–orbit coupling is left out, which can move the gradients at and beside Au. In our tests it moved some heavy elements' by next to nothing, and Bi's in Bi₂Se₃ by over half."], "caution": "Some of these results are doubtful; see the notes after them.", "structure": {"cell": {"a": 5.669, "b": 15.967, "c": 7.103}, "sites": [["Mg", "8f", 0, 0.0886, 0.3924], ["Au", "8e", 0.25, 0.4302, 0.25], ["Au", "8f", 0, 0.1694, 0.0359], ["Al", "4a", 0, 0, 0], ["Al", "8e", 0.25, 0.2616, 0.25]], "relaxed_in": "r²SCAN", "starting_structure": "a calculated one from the Alexandria database"}, "values": {"sites": {"Mg": {"Vzz_1e21_V_per_m2": -1.34, "asymmetry": 0.62, "isotope": "25Mg", "quadrupole_coupling_size_MHz": 6.46, "highest_NQR_line_MHz": 1.82}, "Au1": {"Vzz_1e21_V_per_m2": -5.4, "asymmetry": 0.59, "Vzz_axis": "at 28° to its shortest bond (to Al)", "isotope": "197Au", "quadrupole_coupling_size_MHz": 71.4, "highest_NQR_line_MHz": 37.7}, "Au2": {"Vzz_1e21_V_per_m2": -12.0, "asymmetry": 0.15, "Vzz_axis": "at 39° to its shortest bond (to Al)", "isotope": "197Au", "quadrupole_coupling_size_MHz": 159, "highest_NQR_line_MHz": 79.6}, "Al1": {"Vzz_1e21_V_per_m2": -2.43, "asymmetry": 0.63, "isotope": "27Al", "quadrupole_coupling_size_MHz": 8.63, "highest_NQR_line_MHz": 2.43}, "Al2": {"Vzz_1e21_V_per_m2": 0.81, "asymmetry": 0.34, "isotope": "27Al", "quadrupole_coupling_size_MHz": 2.85, "highest_NQR_line_MHz": 0.837}}}, "ground_state": {"method": "r²SCAN", "program": "dft", "energy_above_hull_meV_per_atom": 64, "magnetic_order": "none"}, "notes_on_the_results": {"notes": ["At Au1, a coarser mesh of k-points changes the gradient by 14%.", "By Löwdin's projections in the DFT code, Au1's d orbitals hold 9.68 electrons, and dxy + dx²−y² − (dxz + dyz)/2 − dz² is +0.05, with z along the axis of Vzz; Au2's d orbitals hold 9.62 electrons, and dxy + dx²−y² − (dxz + dyz)/2 − dz² is +0.05, with z along the axis of Vzz. These counts move charge from anions to cations, so they compare only between sites with like neighbours, and to about 0.03 electron. A positive imbalance makes Vzz more positive, but uneven p orbitals, which aren't counted, often outweigh it.", "The gradient at Au1 and Au2 is less sure than the known error says. Those of linear gold(I) were 11 to 38% too small, and those of square-planar gold(III) up to 1.9 mm/s off, most of all where the measured one is near zero.", "At Mg, Al1 and Al2, a coarser mesh of k-points may change the gradient by up to a quarter, or by 0.04 × 10²¹ V/m² where it is small."]}, "run_times": {"this_property": ["r²SCAN single point with electric field gradients (18 atoms, 576 k-points): 85 s on 4 vCPUs (Intel Xeon).", "r²SCAN single point with electric field gradients on a coarser k-mesh as a check (18 atoms, 320 k-points): 71 s on 4 vCPUs (Intel Xeon).", "r²SCAN single point (18 atoms, 320 k-points): 30 s on 16 vCPUs (Intel Xeon).", "Together these used 18 vCPU-minutes."]}}